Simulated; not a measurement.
{"formula": "Nb2RhS6", "space_group": "C2/m", "property": "electric field gradients and quadrupole couplings", "method": {"name": "r²SCAN+rVV10", "program": "dft", "known_error": "In our tests on 74 crystals, 83 quadrupole couplings of various elements lay typically 10% from the measured ones, and within 25% four times in five, though small ones can be far off."}, "notes": ["The gradients are for atoms at rest. Vzz is the tensor's principal value of largest size. A coupling is the size of eQVzz/h, for the isotope's tabulated quadrupole moment Q (Stone, IAEA, INDC(NDS)-0833, 2021). A site's number counts its element's sites in the structure's order."], "caution": "Some of these results are doubtful; see the notes after them.", "structure": {"cell": {"a": 12.012, "b": 3.215, "c": 9.984, "beta": 116.4}, "sites": [["Rh", "2a", 0, 0, 0], ["Nb", "4i", 0.3168, 0, 0.7091], ["S", "4i", 0.0092, 0, 0.2364], ["S", "4i", 0.2148, 0, 0.1233], ["S", "4i", 0.3399, 0, 0.4605]], "relaxed_in": "r²SCAN+rVV10", "starting_structure": "a calculated one from the Alexandria database"}, "values": {"sites": {"Rh": {"Vzz_1e21_V_per_m2": 11.2, "asymmetry": 0.56}, "Nb": {"Vzz_1e21_V_per_m2": -3.94, "asymmetry": 0.75, "Vzz_axis": "along b", "isotope": "93Nb", "quadrupole_coupling_size_MHz": 30.5, "highest_NQR_line_MHz": 4.84}, "S1": {"Vzz_1e21_V_per_m2": -7.32, "asymmetry": 0.11, "isotope": "33S", "quadrupole_coupling_size_MHz": 12.3, "highest_NQR_line_MHz": 6.16}, "S2": {"Vzz_1e21_V_per_m2": -2.69, "asymmetry": 0.86, "isotope": "33S", "quadrupole_coupling_size_MHz": 4.52, "highest_NQR_line_MHz": 2.52}, "S3": {"Vzz_1e21_V_per_m2": -1.64, "asymmetry": 0.12, "isotope": "33S", "quadrupole_coupling_size_MHz": 2.75, "highest_NQR_line_MHz": 1.38}}}, "ground_state": {"method": "r²SCAN+rVV10", "program": "dft", "energy_above_hull_meV_per_atom": 57, "magnetic_order": "none"}, "notes_on_the_results": {"notes": ["By Löwdin's projections, Nb's d orbitals hold 3.92 electrons, and dxy + dx²−y² − (dxz + dyz)/2 − dz² is −0.08, with z along the axis of Vzz. These counts move charge from anions to cations, so they compare only between sites with like neighbours, and to about 0.03 electron. A positive imbalance makes Vzz more positive, but uneven p orbitals, which aren't counted, often outweigh it.", "At Rh, S1, S2 and S3, a coarser mesh of k-points may change the gradient by up to a quarter, or by 0.04 × 10²¹ V/m² where it is small.", "Where the asymmetry is near 1, Vzz's sign and axis say little."]}, "run_times": {"this_property": ["r²SCAN+rVV10 single point with electric field gradients, 2 runs (9 atoms): 17 s (1,200 k-points) and 28 s (2,541 k-points) on 16 vCPUs (AMD EPYC).", "r²SCAN+rVV10 single point (9 atoms, 525 k-points): 13 s on 16 vCPUs (AMD EPYC).", "Together these used 15 vCPU-minutes."]}}